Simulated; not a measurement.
{"what": "The least recoil energy that knocks Si off a surface, as in sputtering and in the ion step of plasma atomic layer etching", "surface": "Si(111), with one H on each top Si atom, then modified (added HF: 2 in the cell, or 1.7 per nm²)", "kick": "It's given to the Si atom, and not to the ligands that hang on it, along the outward normal.", "series": "Other records change the material, its ending, the modifier, its coverage, the kicked atoms or the angle.", "method": "Born–Oppenheimer molecular dynamics in plane-wave PAW DFT, with r²SCAN in VASP, a cutoff of 400 eV and no dipole correction. It has a shifted 2×2 mesh, Gaussian smearing of 0.08 eV, whose free energy it follows, and the PAW files F, H and Si.", "search": "The kicked atoms are given one common velocity, and the rest start still, at 0 K. Velocity Verlet moves them on VASP's forces, with no thermostat and a time step that keeps each move under about 0.1 Å. As bonds stretch, the electrons are solved again from spin-polarised starts, and a lower state is taken. A trial near the threshold then goes back to about where that state became the lower. The energy that it still gains is added to the outward motion of the kicked atoms and their ligands. A trial ends once the leading atom has turned back, or has come clear, with whatever it carries, by 2.5 Å more than the covalent radii's sum and at least 4 Å, or by 0.8 Å less once it's over the whole slab and pulled by under 0.2 eV/Å. One that does neither in 1.6 ps or 700 steps, or that nears the slab's next image, counts as not leaving. One that is clear counts as leaving if it has energy to spare. That is its kinetic energy along the normal, less the binding that remains and the numerical drift of the total energy, of which a hot molecule, or one with atoms that weren't kicked, is charged only its rise's share. The binding comes from the slab and the fragment calculated apart, each neutral and as it stands. Kicks are tried until one that takes it off and one that doesn't lie within 6%. That assumes that a stronger kick never does less, which can fail where the atom runs into others or can take them with it. Where that seemed likely, a weaker kick was tried too.", "limits": "This is one site and one direction, and counts only the first flight. What leaves is taken to be neutral, and the electrons stay in their lowest state that was found. Their total spin is free to change, which a real flight may be too quick for, and would then cost more. There are no vibrations, which would spread the threshold, and no spin–orbit coupling, which would lower it for a heavy open-shell atom. It isn't the ion energy at which sputtering begins, since an ion passes on only part of its energy, and that has to be turned outwards.", "check_against_measurements": "Three thresholds in r²SCAN were checked against electron-beam damage. A threshold's largest part is the energy to free an atom, which was checked by 24 elements' cohesive energies, without zero-point or spin–orbit terms. In r²SCAN those are a mean of 0.36 eV (6%) off, and the differences between elements 0.51 eV (25%), of which 94% have the right sign. The three thresholds meet the marks that were set beforehand, but those differences miss theirs, of 20%, so a comparison between elemental solids is rough. Si's own cohesive energy is 4.67 eV, 0.2% over its sublimation enthalpy at 298 K (CODATA, 1989). Its bonds to other elements weren't checked.", "slab": "F₂H₂₀Si₅₄, over 115 Å². The slab was cut from the bulk crystal, with 3 bilayers and an H-capped back. The lowest bilayer and its H are held. The modified layer is the lowest, in r²SCAN+rVV10 in our DFT code, of those that learned potentials proposed after 3,747 trial structures. A plasma leaves a layer that is less ordered, and often thicker. Its lattice is r²SCAN+rVV10's, from our DFT code. Its free atoms were relaxed in r²SCAN in VASP, to a largest force of 0.02 eV/Å.", "threshold_in_r²SCAN": {"eV": 5.08, "between_eV": [5.027, 5.19], "found": "where the spare energy vanishes, by interpolation", "the_Si_leaves_just_above_it_as": "SiHF₂"}, "the_kicked_atoms": {"about": "In r²SCAN, before the kick. Bonds are judged by distance, up to 1.25 times the covalent radii's sum, but none is counted between a compound's cations, and only one for an H on a non-metal. Bader's charges scatter by about 0.1 e between like atoms, and divide a bond between the host's own atoms unreliably.", "kicked_mass_Da": 28.1, "depth_of_the_Si_under_the_highest_atom_Å": 0.65, "bonds_to_the_rest_Å": {"Si–Si": [2.33], "Si–F": [1.6, 1.6], "Si–H": [1.48]}, "in_the_way": "Going straight, a kicked Si would pass 1.33 Å from H 73. They're 1.48 Å apart at rest, and their covalent radii sum to 1.42. That atom is carried off too.", "Bader_charges_e": {"the_kicked_Si": 2.07, "mean_of_the_atoms_that_hold_it": {"F": -0.85, "H": -0.62, "Si": 0.13}}, "the_slab's_gap_on_these_k_points_eV": 1.53}, "frozen_removal_energy": {"about": "The energy to take the kicked atoms far away with every atom frozen, theirs and the slab's, as single points on the r²SCAN structure. The slab and the free atoms are each neutral, and each the lowest that a few starting spins led to. The other methods start from r²SCAN's electronic states, and only rVV10 has long-range dispersion. Nothing relaxes, so it's more than a desorption energy.", "eV": {"r²SCAN": 15.32, "r²SCAN+rVV10": 15.43, "PBEsol": 15.14, "RPBE": 13.98, "HSE06": 15.53}, "the_methods": "agree that it costs energy", "spread_eV": 1.55, "spread_%_of_r²SCAN's": 10.1, "moments_in_r²SCAN_μB": {"free Si": 2, "the slab that is left": 1.98}}, "trials_in_r²SCAN": [{"kick_eV": 4.151, "outcome": "the Si turned back", "after_fs": 148, "steps_calculated": 144, "highest_rise_of_its_centre_with_any_ligands_still_near_it_Å": 1.11, "drift_of_the_total_energy_%_of_the_kick": 5.4}, {"kick_eV": 4.716, "outcome": "the Si turned back", "after_fs": 152, "steps_calculated": 155, "highest_rise_of_its_centre_with_any_ligands_still_near_it_Å": 1.34, "gained_by_changes_of_spin_state_eV": 0.02, "drift_of_the_total_energy_%_of_the_kick": 5.0}, {"kick_eV": 5.027, "outcome": "SiHF₂ comes clear, but would fall back", "after_fs": 154, "steps_calculated": 167, "highest_rise_of_its_centre_with_any_ligands_still_near_it_Å": 1.99, "binding_that_remains_eV": 0.11, "spare_eV": -0.11, "gained_by_changes_of_spin_state_eV": 0.03, "drift_of_the_total_energy_%_of_the_kick": 4.7}, {"kick_eV": 5.19, "outcome": "SiHF₂ leaves", "after_fs": 153, "steps_calculated": 162, "highest_rise_of_its_centre_with_any_ligands_still_near_it_Å": 2.4, "binding_that_remains_eV": 0.12, "spare_eV": 0.21, "gained_by_changes_of_spin_state_eV": 0.03, "drift_of_the_total_energy_%_of_the_kick": 4.0}, {"kick_eV": 5.359, "outcome": "SiHF₂ leaves", "after_fs": 71, "steps_calculated": 78, "highest_rise_of_its_centre_with_any_ligands_still_near_it_Å": 1.41, "kinetic_energy_along_the_normal_eV": 0.94, "binding_that_remains_eV": 0.2, "spare_eV": 0.71, "gained_by_changes_of_spin_state_eV": 0.03, "drift_of_the_total_energy_%_of_the_kick": 2.4}, {"kick_eV": 6.918, "outcome": "SiHF₂ leaves", "after_fs": 47, "steps_calculated": 60, "highest_rise_of_its_centre_with_any_ligands_still_near_it_Å": 1.19, "kinetic_energy_along_the_normal_eV": 1.86, "binding_that_remains_eV": 0.08, "spare_eV": 1.76, "gained_by_changes_of_spin_state_eV": 0.02, "drift_of_the_total_energy_%_of_the_kick": 1.3}, {"kick_eV": 11.53, "outcome": "SiHF₂ leaves", "after_fs": 44, "steps_calculated": 41, "highest_rise_of_its_centre_with_any_ligands_still_near_it_Å": 1.55, "kinetic_energy_along_the_normal_eV": 3.98, "binding_that_remains_eV": 0.22, "spare_eV": 3.73, "gained_by_changes_of_spin_state_eV": 0.01, "drift_of_the_total_energy_%_of_the_kick": 0.6}, {"kick_eV": 15.8, "outcome": "SiHF₂ leaves", "after_fs": 55, "steps_calculated": 61, "highest_rise_of_its_centre_with_any_ligands_still_near_it_Å": 2.23, "kinetic_energy_along_the_normal_eV": 5.1, "binding_that_remains_eV": 0.5, "spare_eV": 4.58, "gained_by_changes_of_spin_state_eV": 0.07, "drift_of_the_total_energy_%_of_the_kick": 0.3}, {"kick_eV": 21.75, "outcome": "SiH leaves", "after_fs": 69, "steps_calculated": 91, "highest_rise_of_its_centre_with_any_ligands_still_near_it_Å": 5.87, "kinetic_energy_along_the_normal_eV": 6.78, "binding_that_remains_eV": 0.33, "spare_eV": 6.4, "gained_by_changes_of_spin_state_eV": 0.01, "drift_of_the_total_energy_%_of_the_kick": 0.4}], "the_slowest_flight_that_left": {"about": "In r²SCAN, after the kick of 5.19 eV. The rise, the kinetic energy and the pull are along the normal, for the centre of mass of the kicked atoms with any ligands that hung on them, less any that have broken away. Their moment is that within the PAW spheres, which hold only part of it.", "columns": ["fs", "rise_Å", "kinetic_energy_eV", "the_cell's_potential_energy_eV", "pull_back_eV_per_Å", "moment_μB"], "rows": [[21.96, 0.5, 1.45, 2.55, 1.48, 0.0], [49.67, 1.01, 1.01, 3.16, 0.58, 0.33], [81.43, 1.51, 0.74, 3.44, 0.43, 0.41], [118.0, 2.0, 0.52, 4.16, 0.54, 0.27]], "hardest_pull_eV_per_Å": 1.7, "at_a_rise_of_Å": 0.25, "as_SiHF₂_comes_clear": {"angle_from_the_normal_deg": 18, "kinetic_energy_of_its_rotation_and_vibration_eV": 1.63, "kinetic_energy_of_the_slab_eV": 0.17, "largest_move_of_an_atom_of_the_slab_Å": 0.14}}, "least_energy_of_a_particle_that_could_give_the_kick": {"about": "By the kinematics of one elastic head-on collision, from the r²SCAN threshold. They hold only for one direct hit from behind the atom, as by an electron that has crossed a thin foil, and aren't thresholds for a plasma's ions.", "an_ion_eV": {"He": 11.6, "Ne": 5.22, "Ar": 5.24, "Kr": 6.76, "Xe": 8.75}, "an_electron_keV": 61.4}, "tests_of_the_method": {"The frozen removal energy in r²SCAN on a Γ-centred 3×3 mesh": {"eV": 15.32, "difference_eV": 0.0, "difference_%": 0.0}}, "structure": {"about": "In Å, with atoms counted from 0.", "cell": [[11.531, 0.0, 0.0], [-5.766, 9.986, 0.0], [0.0, 0.0, 25.5]], "symbols": ["Si", "Si", "Si", "Si", "Si", "Si", "Si", "Si", "Si", "Si", "Si", "Si", "Si", "Si", "Si", "Si", "Si", "Si", "H", "H", "H", "H", "H", "H", "H", "H", "H", "Si", "Si", "Si", "Si", "Si", "Si", "Si", "Si", "Si", "Si", "Si", "Si", "Si", "Si", "Si", "Si", "Si", "Si", "Si", "Si", "Si", "Si", "Si", "Si", "Si", "Si", "Si", "Si", "Si", "Si", "Si", "Si", "Si", "Si", "Si", "Si", "F", "H", "H", "H", "H", "H", "H", "F", "H", "H", "H", "H", "H"], "positions": [[1.922, 7.767, 3.496], [5.766, 1.11, 3.496], [3.844, 4.438, 3.496], [5.766, 7.767, 3.496], [9.609, 1.11, 3.496], [7.687, 4.438, 3.496], [-1.922, 7.767, 3.496], [1.922, 1.11, 3.496], [0.0, 4.438, 3.496], [0.0, 6.658, 4.28], [3.844, 0.0, 4.28], [1.922, 3.329, 4.28], [3.844, 6.658, 4.28], [7.687, 0.0, 4.28], [5.766, 3.329, 4.28], [-3.844, 6.658, 4.28], [0.0, 0.0, 4.28], [-1.922, 3.329, 4.28], [1.922, 7.767, 2.0], [5.766, 1.11, 2.0], [3.844, 4.438, 2.0], [5.766, 7.767, 2.0], [9.609, 1.11, 2.0], [7.687, 4.438, 2.0], [-1.922, 7.767, 2.0], [1.922, 1.11, 2.0], [0.0, 4.438, 2.0], [3.845, 6.658, 6.625], [7.687, 0.001, 6.625], [5.766, 3.329, 6.633], [-3.844, 6.658, 6.634], [-5.765, 9.986, 6.63], [-1.923, 3.329, 6.633], [-0.002, 6.658, 6.625], [3.843, 0.0, 6.63], [1.922, 3.329, 6.63], [1.922, 5.549, 7.41], [0.001, 8.877, 7.413], [3.845, 2.22, 7.416], [5.765, 5.549, 7.422], [3.843, 8.877, 7.413], [7.688, 2.217, 7.421], [-1.92, 5.549, 7.421], [-3.843, 8.875, 7.421], [-0.001, 2.22, 7.416], [5.654, 5.616, 9.768], [3.843, 8.877, 9.763], [7.687, 2.089, 9.765], [-1.81, 5.615, 9.767], [-3.844, 8.866, 9.774], [-0.01, 2.224, 9.767], [1.922, 5.552, 9.758], [0.0, 8.877, 9.763], [3.852, 2.224, 9.767], [3.806, 4.441, 10.538], [1.922, 7.769, 10.531], [5.749, 1.077, 10.546], [9.626, 1.077, 10.546], [5.744, 7.8, 10.549], [13.451, 1.132, 12.838], [0.039, 4.441, 10.539], [-1.901, 7.8, 10.55], [1.922, 1.112, 10.508], [3.196, 0.334, 13.383], [7.686, 3.432, 10.363], [3.854, 11.061, 12.037], [1.923, 7.766, 12.025], [3.798, 4.446, 12.032], [-2.97, 4.941, 10.368], [5.736, 7.794, 12.041], [12.168, 0.345, 13.382], [6.814, 4.942, 10.369], [5.754, 1.075, 12.037], [1.926, 2.459, 13.487], [-1.892, 7.793, 12.041], [0.046, 4.446, 12.033]], "held_atoms": [0, 1, 2, 3, 4, 5, 6, 7, 8, 9, 10, 11, 12, 13, 14, 15, 16, 17, 18, 19, 20, 21, 22, 23, 24, 25, 26], "kicked_atoms": [59], "direction_of_the_kick": [0, 0, 1], "moves_of_over_0.2_Å_by_the_end_of_the_trial_at_5.19_eV": {"Si 59": [0.0, -0.49, 2.23], "F 63": [-0.05, -0.36, 2.53], "F 70": [0.03, -0.33, 2.54], "H 73": [0.02, -0.27, 1.88]}}, "run_times": ["r²SCAN relaxation in VASP (76 atoms): 378 s on 32 vCPUs (AMD EPYC).", "single point in VASP (r²SCAN), 11 runs (72 to 76 atoms): 74 to 1,883 s each on 32 vCPUs (AMD EPYC, Intel Xeon).", "single points of a free atom or molecule in VASP, in several spin states (r²SCAN), 8 runs (1 to 4 atoms): 32 to 78 s each on 16 vCPUs (AMD EPYC, Intel Xeon).", "a leg of a r²SCAN trajectory in VASP, 16 runs (76 atoms): 869 to 4,633 s each on 32 vCPUs (AMD EPYC, Intel Xeon).", "single points in VASP (r²SCAN, r²SCAN+rVV10, PBEsol, RPBE), 2 runs (75 to 76 atoms): 147 to 406 s each on 32 vCPUs (AMD EPYC, Intel Xeon).", "single points of a free atom or molecule in VASP, in several spin states (r²SCAN, r²SCAN+rVV10, PBEsol, RPBE) (1 atoms): 51 s on 16 vCPUs (AMD EPYC).", "r²SCAN single point in VASP, with Bader's charges by critic2 (76 atoms): 100 s on 32 vCPUs (AMD EPYC).", "single points in VASP (r²SCAN, HSE06), 2 runs (75 to 76 atoms): 948 to 1,842 s each on 32 vCPUs (AMD EPYC).", "single points of a free atom or molecule in VASP, in several spin states (r²SCAN, HSE06) (1 atoms): 46 s on 16 vCPUs (AMD EPYC)."]}